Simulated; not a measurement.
{"series": "The ions of MoCl₅₋ₙBrₙ, in the gas", "what_changes": "the number of Cl ligands that Br replaces, n", "about": "These values are gathered from the members' own records, and the series may have further members that aren't given here. A pair of members is compared in the methods that have both. The methods disagree on it if two put it in opposite orders, each by more than any stated margin, and it's otherwise too close to tell if one is within that margin. Signs are counted likewise. A percentage is null where the mean size is within the margin. Agreement between methods doesn't show that they're right.", "quantities": [{"quantity": "the vertical ionisation energy, in eV", "methods_and_checks": ["Single points in PySCF, in a triple-zeta basis with diffuse functions (quadruple zeta for CCSD(T)), on ωB97X-D3(BJ) structures, with a shared spin–orbit shift and, unless the value is vertical, zero-point energy. A member may never have been made. The check that follows covers only the members that are marked as within it. On 24 measured vertical ionisation energies of transition metals' compounds (d⁰ and d¹⁰ halides and oxides, metallocenes and two carbonyls), ωB97M-V is off by a mean of 0.22 eV (2.3%), which passes the limit of 5% that was set beforehand, as do its trends."], "members": [{"member": "MoCl5", "note": "ωB97M-V is 0.39 eV from CCSD(T) for this value, so the main value is unsure. CCSD(T) is unsure, since its triples move it by 0.68 eV for this value.", "ωB97M-V": 9.56, "PBE0-D3(BJ)": 9.25, "r²SCAN-D4": 8.87, "B2GP-PLYP-D3(BJ)": 8.86, "CCSD(T)": 9.17}, {"member": "MoCl4Br", "note": "ωB97M-V is 0.41 eV from CCSD(T) for this value, so the main value is unsure. CCSD(T) is unsure, since its triples move it by 0.65 eV for this value.", "ωB97M-V": 9.46, "PBE0-D3(BJ)": 9.14, "r²SCAN-D4": 8.77, "B2GP-PLYP-D3(BJ)": 8.73, "CCSD(T)": 9.06}, {"member": "MoCl3Br2", "note": "ωB97M-V is 0.41 eV from CCSD(T) for this value, so the main value is unsure. CCSD(T) is unsure, since its triples move it by 0.62 eV for this value.", "ωB97M-V": 9.38, "PBE0-D3(BJ)": 9.04, "r²SCAN-D4": 8.68, "B2GP-PLYP-D3(BJ)": 8.64, "CCSD(T)": 8.97}, {"member": "MoCl2Br3", "note": "ωB97M-V is 0.42 eV from CCSD(T) for this value, so the main value is unsure. CCSD(T) is unsure, since its triples move it by 0.60 eV for this value.", "ωB97M-V": 9.33, "PBE0-D3(BJ)": 8.97, "r²SCAN-D4": 8.62, "B2GP-PLYP-D3(BJ)": 8.55, "CCSD(T)": 8.91}, {"member": "MoClBr4", "note": "ωB97M-V is 0.43 eV from CCSD(T) for this value, so the main value is unsure.", "ωB97M-V": 9.27, "PBE0-D3(BJ)": 8.9, "r²SCAN-D4": 8.56, "B2GP-PLYP-D3(BJ)": 8.47, "CCSD(T)": 8.84}, {"member": "MoBr5", "note": "ωB97M-V is 0.44 eV from CCSD(T) for this value, so the main value is unsure.", "ωB97M-V": 9.14, "PBE0-D3(BJ)": 8.77, "r²SCAN-D4": 8.43, "B2GP-PLYP-D3(BJ)": 8.31, "CCSD(T)": 8.7}], "agreement": {"margin": 0.05, "all methods": {"on_each_member's_sign": {"agree": 6, "disagree": 0}, "on_each_pair's_order": {"agree": 14, "disagree": 0, "too_close_to_tell": 1}}, "PBE0-D3(BJ) against ωB97M-V": {"on_each_member's_sign": {"agree": 6, "disagree": 0}, "on_each_pair's_order": {"agree": 14, "disagree": 0, "too_close_to_tell": 1}, "mean_difference": -0.345, "mean_absolute_difference_as_percent_of_the_mean_size": 3.7, "mean_absolute_difference_in_changes_between_members_as_percent_of_their_mean_size": 17.3}, "r²SCAN-D4 against ωB97M-V": {"on_each_member's_sign": {"agree": 6, "disagree": 0}, "on_each_pair's_order": {"agree": 14, "disagree": 0, "too_close_to_tell": 1}, "mean_difference": -0.702, "mean_absolute_difference_as_percent_of_the_mean_size": 7.5, "mean_absolute_difference_in_changes_between_members_as_percent_of_their_mean_size": 6.2}, "B2GP-PLYP-D3(BJ) against ωB97M-V": {"on_each_member's_sign": {"agree": 6, "disagree": 0}, "on_each_pair's_order": {"agree": 14, "disagree": 0, "too_close_to_tell": 1}, "mean_difference": -0.763, "mean_absolute_difference_as_percent_of_the_mean_size": 8.2, "mean_absolute_difference_in_changes_between_members_as_percent_of_their_mean_size": 33.1}, "CCSD(T) against ωB97M-V": {"on_each_member's_sign": {"agree": 6, "disagree": 0}, "on_each_pair's_order": {"agree": 14, "disagree": 0, "too_close_to_tell": 1}, "mean_difference": -0.415, "mean_absolute_difference_as_percent_of_the_mean_size": 4.4, "mean_absolute_difference_in_changes_between_members_as_percent_of_their_mean_size": 12.9}}}, {"quantity": "the adiabatic ionisation energy, in eV", "methods_and_checks": ["Single points in PySCF, in a triple-zeta basis with diffuse functions (quadruple zeta for CCSD(T)), on ωB97X-D3(BJ) structures, with a shared spin–orbit shift and, unless the value is vertical, zero-point energy. A member may never have been made. Each ion has the lowest form that any start reached. Other isomers weren't searched for, and may lie lower. The check that follows covers only the members that are marked as within it. On 23 measured adiabatic ionisation energies of transition metals' compounds (small oxides, carbonyls, Cp compounds and three monofluorides), ωB97M-V is off by a mean of 0.22 eV (2.9%), which passes the limit of 5% that was set beforehand, as do its trends."], "members": [{"member": "MoCl5", "ωB97M-V": 9.47, "PBE0-D3(BJ)": 9.17, "r²SCAN-D4": 8.88, "B2GP-PLYP-D3(BJ)": 8.88, "CCSD(T)": 9.16}, {"member": "MoCl4Br", "ωB97M-V": 9.37, "PBE0-D3(BJ)": 9.08, "r²SCAN-D4": 8.81, "B2GP-PLYP-D3(BJ)": 8.76, "CCSD(T)": 9.06}, {"member": "MoCl3Br2", "note": "The triplet of MoCl3Br2⁺ lies too close to its singlet to be sure of its spin.", "ωB97M-V": 9.29, "PBE0-D3(BJ)": 8.97, "r²SCAN-D4": 8.7, "B2GP-PLYP-D3(BJ)": 8.65, "CCSD(T)": 8.97}, {"member": "MoCl2Br3", "note": "The triplet of MoCl2Br3⁺ lies too close to its singlet to be sure of its spin.", "ωB97M-V": 9.23, "PBE0-D3(BJ)": 8.89, "r²SCAN-D4": 8.61, "B2GP-PLYP-D3(BJ)": 8.54, "CCSD(T)": 8.89}, {"member": "MoClBr4", "note": "ωB97M-V is 0.35 eV from CCSD(T) for this value, so the main value is unsure. The triplet of MoClBr4⁺ lies too close to its singlet to be sure of its spin.", "ωB97M-V": 9.16, "PBE0-D3(BJ)": 8.81, "r²SCAN-D4": 8.53, "B2GP-PLYP-D3(BJ)": 8.44, "CCSD(T)": 8.81}, {"member": "MoBr5", "note": "ωB97M-V is 0.35 eV from CCSD(T) for this value, so the main value is unsure. The triplet of MoBr5⁺ lies too close to its singlet to be sure of its spin.", "ωB97M-V": 9.1, "PBE0-D3(BJ)": 8.75, "r²SCAN-D4": 8.48, "B2GP-PLYP-D3(BJ)": 8.37, "CCSD(T)": 8.75}], "agreement": {"margin": 0.05, "all methods": {"on_each_member's_sign": {"agree": 6, "disagree": 0}, "on_each_pair's_order": {"agree": 14, "disagree": 0, "too_close_to_tell": 1}}, "PBE0-D3(BJ) against ωB97M-V": {"on_each_member's_sign": {"agree": 6, "disagree": 0}, "on_each_pair's_order": {"agree": 15, "disagree": 0}, "mean_difference": -0.325, "mean_absolute_difference_as_percent_of_the_mean_size": 3.5, "mean_absolute_difference_in_changes_between_members_as_percent_of_their_mean_size": 18.5}, "r²SCAN-D4 against ωB97M-V": {"on_each_member's_sign": {"agree": 6, "disagree": 0}, "on_each_pair's_order": {"agree": 14, "disagree": 0, "too_close_to_tell": 1}, "mean_difference": -0.602, "mean_absolute_difference_as_percent_of_the_mean_size": 6.5, "mean_absolute_difference_in_changes_between_members_as_percent_of_their_mean_size": 18.5}, "B2GP-PLYP-D3(BJ) against ωB97M-V": {"on_each_member's_sign": {"agree": 6, "disagree": 0}, "on_each_pair's_order": {"agree": 15, "disagree": 0}, "mean_difference": -0.663, "mean_absolute_difference_as_percent_of_the_mean_size": 7.2, "mean_absolute_difference_in_changes_between_members_as_percent_of_their_mean_size": 42.5}, "CCSD(T) against ωB97M-V": {"on_each_member's_sign": {"agree": 6, "disagree": 0}, "on_each_pair's_order": {"agree": 15, "disagree": 0}, "mean_difference": -0.33, "mean_absolute_difference_as_percent_of_the_mean_size": 3.6, "mean_absolute_difference_in_changes_between_members_as_percent_of_their_mean_size": 13.4}}}, {"quantity": "the adiabatic electron affinity, in eV", "methods_and_checks": ["Single points in PySCF, in a triple-zeta basis with diffuse functions (quadruple zeta for CCSD(T)), on ωB97X-D3(BJ) structures, with a shared spin–orbit shift and, unless the value is vertical, zero-point energy. A member may never have been made. Each ion has the lowest form that any start reached. Other isomers weren't searched for, and may lie lower. The check that follows covers only the members that are marked as within it. On 36 measured adiabatic electron affinities of transition metals' compounds (mostly oxides and carbonyls, with only two halides), ωB97M-V is off by a mean of 0.20 eV (9.8%), which passes the limit of 12% that was set beforehand, as do its trends."], "members": [{"member": "MoCl5", "ωB97M-V": 4.39, "PBE0-D3(BJ)": 4.1, "r²SCAN-D4": 3.89, "B2GP-PLYP-D3(BJ)": 3.98, "CCSD(T)": 4.2}, {"member": "MoCl4Br", "ωB97M-V": 4.42, "PBE0-D3(BJ)": 4.12, "r²SCAN-D4": 3.91, "B2GP-PLYP-D3(BJ)": 3.97, "CCSD(T)": 4.21}, {"member": "MoCl3Br2", "ωB97M-V": 4.46, "PBE0-D3(BJ)": 4.16, "r²SCAN-D4": 3.96, "B2GP-PLYP-D3(BJ)": 3.97, "CCSD(T)": 4.23}, {"member": "MoCl2Br3", "ωB97M-V": 4.46, "PBE0-D3(BJ)": 4.15, "r²SCAN-D4": 3.97, "B2GP-PLYP-D3(BJ)": 3.95, "CCSD(T)": 4.23}, {"member": "MoClBr4", "ωB97M-V": 4.44, "PBE0-D3(BJ)": 4.13, "r²SCAN-D4": 3.96, "B2GP-PLYP-D3(BJ)": 3.91, "CCSD(T)": 4.21}, {"member": "MoBr5", "ωB97M-V": 4.44, "PBE0-D3(BJ)": 4.12, "r²SCAN-D4": 3.94, "B2GP-PLYP-D3(BJ)": 3.87, "CCSD(T)": 4.19}], "agreement": {"margin": 0.05, "all methods": {"on_each_member's_sign": {"agree": 6, "disagree": 0}, "on_each_pair's_order": {"agree": 0, "disagree": 1, "too_close_to_tell": 14}}, "PBE0-D3(BJ) against ωB97M-V": {"on_each_member's_sign": {"agree": 6, "disagree": 0}, "on_each_pair's_order": {"agree": 1, "disagree": 0, "too_close_to_tell": 14}, "mean_difference": -0.305, "mean_absolute_difference_as_percent_of_the_mean_size": 6.9, "mean_absolute_difference_in_changes_between_members_as_percent_of_their_mean_size": null}, "r²SCAN-D4 against ωB97M-V": {"on_each_member's_sign": {"agree": 6, "disagree": 0}, "on_each_pair's_order": {"agree": 2, "disagree": 0, "too_close_to_tell": 13}, "mean_difference": -0.497, "mean_absolute_difference_as_percent_of_the_mean_size": 11.2, "mean_absolute_difference_in_changes_between_members_as_percent_of_their_mean_size": null}, "B2GP-PLYP-D3(BJ) against ωB97M-V": {"on_each_member's_sign": {"agree": 6, "disagree": 0}, "on_each_pair's_order": {"agree": 0, "disagree": 0, "too_close_to_tell": 15}, "mean_difference": -0.493, "mean_absolute_difference_as_percent_of_the_mean_size": 11.1, "mean_absolute_difference_in_changes_between_members_as_percent_of_their_mean_size": null}, "CCSD(T) against ωB97M-V": {"on_each_member's_sign": {"agree": 6, "disagree": 0}, "on_each_pair's_order": {"agree": 0, "disagree": 0, "too_close_to_tell": 15}, "mean_difference": -0.223, "mean_absolute_difference_as_percent_of_the_mean_size": 5.0, "mean_absolute_difference_in_changes_between_members_as_percent_of_their_mean_size": null}}}, {"quantity": "the peak of the total cross section for ionisation by electrons, in Å²", "methods_and_checks": ["The binary-encounter-Bethe (BEB) model, on PySCF's Hartree–Fock orbitals with its threshold moved to DFT's ionisation energy, or on G₀W₀'s levels from ωB97X-D3(BJ). Both have core potentials beyond Ne. On 1 measured peak cross section of a transition metal's compound, BEB on Hartree–Fock's levels is off by 0.30 Å² (2.0%), but that is too few to judge."], "members": [{"member": "MoCl5", "BEB on Hartree–Fock's levels": 18.4, "BEB on G₀W₀'s levels": 21.9}, {"member": "MoCl4Br", "BEB on Hartree–Fock's levels": 19.2, "BEB on G₀W₀'s levels": 22.8}, {"member": "MoCl3Br2", "BEB on Hartree–Fock's levels": 20.1, "BEB on G₀W₀'s levels": 23.8}, {"member": "MoCl2Br3", "BEB on Hartree–Fock's levels": 21.0, "BEB on G₀W₀'s levels": 24.8}, {"member": "MoClBr4", "BEB on Hartree–Fock's levels": 22.0, "BEB on G₀W₀'s levels": 25.9}, {"member": "MoBr5", "BEB on Hartree–Fock's levels": 22.9, "BEB on G₀W₀'s levels": 27.0}], "agreement": {"BEB on G₀W₀'s levels against BEB on Hartree–Fock's levels": {"on_each_member's_sign": {"agree": 6, "disagree": 0}, "on_each_pair's_order": {"agree": 15, "disagree": 0}, "mean_difference": 3.77, "mean_absolute_difference_as_percent_of_the_mean_size": 18.3, "mean_absolute_difference_in_changes_between_members_as_percent_of_their_mean_size": 12.6}}}, {"quantity": "the mean static electronic polarisability, in Å³", "methods_and_checks": ["ωB97M-V without its VV10 term, in PySCF, with all electrons in x2c-TZVPPall and diffuse functions. The polarisability is the electronic part alone, from the dipole in small static fields. The check that follows covers only the members that are marked as within it. On 16 measured polarisabilities (of hydrides, halides, three metallocenes and OsO4), ωB97M-V is off by a mean of 0.31 Å³ (3.6%), which passes the limit of 6% that was set beforehand, as do its trends."], "members": [{"member": "MoCl5", "ωB97M-V": 18.4}, {"member": "MoCl4Br", "ωB97M-V": 19.5}, {"member": "MoCl3Br2", "ωB97M-V": 20.5}, {"member": "MoCl2Br3", "ωB97M-V": 21.6}, {"member": "MoClBr4", "ωB97M-V": 22.8}, {"member": "MoBr5", "ωB97M-V": 24.0}]}]}